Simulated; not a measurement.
{"formula": "Sc6In2C", "space_group": "Fm-3m", "property": "optical response and colour of a metal", "method": {"name": "r²SCAN", "program": "dft", "known_error": "In our tests on 21 metals, its reflectance near 633 nm missed the measured one by 4 percentage points in the median, but by 19 to 28 in copper, TiN and AuAl₂, and in an earlier test by 38 in VN."}, "notes": ["The spectrum is that of independent particles, without local fields or spin–orbit coupling. The free electrons' damping isn't calculated, but taken as 0.1 eV. The transitions between bands are smeared by 0.1 eV, and their lifetimes, which would smooth peaks and dips, are left out.", "A reflectance is a flat surface's at normal incidence, and the colour is that of its mirror reflection in daylight. They and ε are means over polarisations. The film is free-standing and has that mean ε, and the sunlight is AM1.5G. The sphere is far smaller than the wavelength, and a value for a range is a mean over photon energy. The dip is the lowest clear local minimum from 390 to 750 nm, and its place is only rough.", "These are the figures of the magnetic order that is given, and can change much with that order. The plasma energy and colour can be far off if the moments are false.", "The lowest plasmon is taken as the first energy at which ε₁ rises through zero with an ε₂ under 2, or under 5 if that zero is sharp. The strongest peak of energy loss can lie far higher. Over 8 eV ε₁ often grazes zero, so the plasmon can be many eV wide, and another zero could have counted. Its energy hasn't been tested against measurement."], "caution": "The crystal's structure or ground state is in some doubt; see the notes after the results.", "structure": {"cell": {"a": 9.085}, "sites": [["Sc", "24e", 0.2448, 0, 0], ["In", "8c", 0.25, 0.25, 0.25], ["C", "4a", 0, 0, 0]], "relaxed_in": "r²SCAN", "starting_structure": "a calculated one from the Alexandria database"}, "values": {"unscreened_plasma_energy_of_free_electrons_eV": 2.13, "lowest_plasmon_eV": 13.67, "interband_onset_eV": null, "reflectance_percent": {"450 nm": 42, "550 nm": 43, "633 nm": 53, "650 nm": 54}, "permittivity_at_633_nm": {"ε1": -1.8, "ε2": 17}, "dip_in_reflectance": {"wavelength_nm": 480, "reflectance_percent": 40}, "interband_ε2": {"0.5 eV": 54, "0.75 eV": 22, "1 eV": 14, "1.25 eV": 20, "1.5 eV": 24, "2 eV": 15, "3 eV": 13, "5 eV": 12}, "plasmonic_quality_−ε1/ε2_at_633_nm": 0.11, "colour_CIELAB": {"L*": 73, "a*": 7, "b*": 2, "C*": 7}, "sunlight_absorbed_by_an_opaque_piece_percent": 51, "daylight_through_a_10_nm_film_percent": 34, "absorption_of_a_small_sphere_in_water_um2_per_um3": {"400 to 700 nm": 17, "700 to 1350 nm": 4.8}, "mean_interband_ε2_from_800_to_2500_nm": 23}, "ground_state": {"method": "r²SCAN", "program": "dft", "energy_above_hull_meV_per_atom": 13, "magnetic_order": "ferromagnetic"}, "notes_on_the_results": {"notes": ["The mean ε₁ first rises through zero at 0.27 eV, but with an ε₂ of 52 that is too damped to count as a plasmon. The lowest zero that is sharp, or has little loss, is the plasmon at 13.67 eV.", "Up to 8 eV, the mean ε₂ of the transitions between bands has local peaks of 56 at 0.5 eV, 24 at 1.5 eV and 12 at 5.0 eV. It is already over 1 at 0.3 eV, the lowest energy that is looked at, so no onset is given. A clear window, in which it stays under 1 just above the plasmon, is looked for only where the plasmon lies under 5 eV.", "Between 0.5 and 5 eV, a small sphere of it in water absorbs with its most prominent peak at 4.60 eV, where its cross-section for each volume is 47 μm² per μm³ and ε is 1.2 + 7.3i. The sphere's plasmon needs ε₁ near −3.5 and a small ε₂.", "The remaining notes are on the crystal's structure and ground state.", "DFT often gives a metal weak moments that the real one lacks, so this one's may not be real."]}, "run_times": {"this_property": ["r²SCAN single point with independent-particle optics (9 atoms, 8×8×8 k-mesh, 136 bands, k·p interpolation between the k-points, spin-polarised): 76 s on 4 vCPUs (AMD EPYC)."]}}